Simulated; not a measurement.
{"formula": "LuOsO4", "space_group": "P-1", "property": "Mössbauer parameters", "of": {"nucleus": "189Os"}, "method": {"name": "r²SCAN", "program": "dft", "known_error": "These runs use the DFT code's usual PAW data, as the ground state did."}, "notes": ["The parameters are for atoms at rest. Velocities are for the γ ray of 36.2 keV. The coupling is eQVzz, for the ground level's tabulated quadrupole moment Q of +860 mb (Stone, IAEA, INDC(NDS)-0833, 2021). A site's number counts its element's sites in the structure's order.", "The hyperfine field rests on the calculated magnetic order, leaves out its orbital and dipolar parts, which can be as large, and isn't given as a value. It has hardly been tested at this nucleus, and may be several times off.", "The isomer shift is against a source of ¹⁸⁹Ir, from the density at the nucleus by a straight line that is fitted to the measured shifts of 5 sites. So few sites, none of them in an alloy, make the known error itself unsure, and three of them are complex ions, which we calculated in salts of our own choice. We haven't compared this nucleus's calculated couplings with measured ones.", "Spin–orbit coupling is left out, which can move the gradients at and beside Lu and Os. In our tests it moved some heavy elements' by next to nothing, and Bi's in Bi₂Se₃ by over half.", "The gradients are those of the magnetic state, whose order, uneven filling of the orbitals or slight distortion can give a site a gradient or an asymmetry that the structure's symmetry forbids.", "The gradient at Os depends on how its open d shell is filled, which spin–orbit coupling, left out here, can change. In our tests on four salts of Fe with nearly degenerate d orbitals, the splittings were mostly 1.6 to 3 times too large.", "Where the asymmetry is near 1, the signs and Vzz's axis say little.", "The remaining notes are on the crystal's structure and ground state.", "With spin–orbit coupling a gap in r²SCAN is usually too narrow, so it needn't be nearer the real one than the gap without.", "The magnetic orders were compared without spin–orbit coupling, which is strong on Os, and can change which is lowest.", "r²SCAN can choose the wrong magnetic order, or give one to a crystal that really has none."], "caution": "The crystal's structure or ground state is in some doubt; see the notes after the results.", "values": {"sites": {"Os1": {"isomer_shift_mm_per_s": -0.02, "quadrupole_coupling_mm_per_s": -8.75, "Vzz_1e21_V_per_m2": -12.3, "asymmetry": 0.49, "Vzz_axis": "towards a neighbouring O", "contact_hyperfine_field_T": null}, "Os2": {"isomer_shift_mm_per_s": 0.0, "quadrupole_coupling_mm_per_s": 4.66, "Vzz_1e21_V_per_m2": 6.54, "asymmetry": 0.94, "Vzz_axis": "at 64° to its shortest bond (to O)", "contact_hyperfine_field_T": null}}, "mean_isomer_shift_mm_per_s": -0.01}, "structure": {"cell": {"a": 5.252, "b": 7.31, "c": 7.479, "alpha": 81.03, "beta": 86.83, "gamma": 89.25}, "sites": [["Lu", "2i", 0.2006, 0.3922, 0.332], ["Lu", "2i", 0.2618, 0.8857, 0.3747], ["Os", "2i", 0.2415, 0.2989, 0.8344], ["Os", "2i", 0.284, 0.8035, 0.8349], ["O", "2i", 0.0162, 0.8856, 0.6698], ["O", "2i", 0.0479, 0.3251, 0.6096], ["O", "2i", 0.0805, 0.8043, 0.0537], ["O", "2i", 0.1435, 0.5579, 0.8278], ["O", "2i", 0.3924, 0.0562, 0.8227], ["O", "2i", 0.3967, 0.3009, 0.0647], ["O", "2i", 0.4528, 0.6224, 0.3022], ["O", "2i", 0.4963, 0.1796, 0.3951]], "relaxed_in": "r²SCAN", "starting_structure": "a guess, made by putting other elements into another crystal's structure, and relaxing or resizing it with learned potentials"}, "ground_state": {"method": "r²SCAN", "program": "dft", "energy_above_hull_meV_per_atom": 0, "magnetic_order": "antiferromagnetic"}, "notes_on_the_results": {"notes": ["At Os1 the calculation gives a contact hyperfine field of size 105.6 T.", "At Os2 the calculation gives a contact hyperfine field of size 103.6 T.", "By Löwdin's projections in the DFT code, Os1's d orbitals hold 5.71 electrons, and dxy + dx²−y² − (dxz + dyz)/2 − dz² is 0.00, with z along the axis of Vzz; Os2's d orbitals hold 5.72 electrons, and dxy + dx²−y² − (dxz + dyz)/2 − dz² is 0.00, with z along the axis of Vzz. These counts move charge from anions to cations, so they compare only between sites with like neighbours, and to about 0.03 electron. A positive imbalance makes Vzz more positive, but uneven p orbitals, which aren't counted, often outweigh it.", "The remaining notes are on the crystal's structure and ground state.", "The ground state's band edges weren't searched for again with spin–orbit coupling, so its gap with that may be too wide.", "Without a U, the gap in r²SCAN of a compound with moments on an open d shell can be several times too narrow."]}, "run_times": {"this_property": ["r²SCAN single point with electric field gradients (48 atoms, 96 k-points, spin-polarised): 4.5 min on 16 vCPUs (Intel Xeon).", "r²SCAN single point (48 atoms, 96 k-points, spin-polarised): 6.8 min on 16 vCPUs (Intel Xeon).", "Together these used 3.0 vCPU-hours."]}}